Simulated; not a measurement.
{"formula": "Cs3Pb2MgF9", "space_group": "P-3m1", "property": "orbital make-up of the electronic states", "method": {"name": "r²SCAN, with Löwdin's projections of the states", "program": "our DFT code", "known_error": "In our tests on 61 crystals, our DFT code and VASP agreed within 0.05 eV on a centre and 1 point on a share nine times in ten, but another choice of orbitals often changes a share by 10 to 60% of itself, and typically moves a centre by 0.1 eV, or by 0.3 for an early metal's d and 0.7 for a metal's p."}, "notes": ["Our DFT code projects the states on free atoms' orbitals, made orthogonal by Löwdin's method, and our own script averages over energy, so counts and shares are approximate.", "A shell's centre is the mean energy of the middle 80% of its filled states, over all its element's atoms, and its marks are the means around their 10% and 90% points. Its count includes its share of the bonds, so a formally empty shell has one too.", "What a shell has below the lowest energy that is counted, as in the 2s bands of N, O and F, is left out, so its count can be short.", "Energies are from the valence-band top, and states are counted down to −12 eV, or −17 for Cs 5p and Pb 6s. A shell may have gaps between its marks, so its centre is a mean and needn't be a level. Weight in a distant band can pull a mark far out, and the centre too.", "The shares of the highest filled and the lowest empty state are means over any states that are degenerate with them. Those within 0.3 eV can differ, since a flatter band nearby can outweigh that state.", "The rest of the states lies in shells that aren't named, such as most elements' outer s, or in no orbital, as between the atoms. Most metals' empty p shells aren't projected on, so their neighbours' counts and shares take in part of that weight.", "The empty d shell of Cs isn't projected on, so the other atoms' shares take in part of that weight.", "These states are calculated without spin–orbit coupling, which would split Cs 5p and Pb 6p.", "The remaining notes are on the crystal's structure and ground state.", "Without spin–orbit coupling, the gap in r²SCAN of a halide of Tl or Pb is typically about 10% too narrow.", "With spin–orbit coupling a gap in r²SCAN is usually too narrow, so it needn't be nearer the real one than the gap without."], "values": {"filled_shells": {"Cs 5p": {"electrons_per_atom": 5.9, "centre_eV": -6.49, "lower_mark_eV": -6.8, "upper_mark_eV": -5.5}, "Pb 6s": {"electrons_per_atom": 1.9, "centre_eV": -4.81, "lower_mark_eV": -7.4, "upper_mark_eV": -0.3}, "Pb 6p": {"electrons_per_atom": 0.7, "centre_eV": -3.94, "lower_mark_eV": -6.5, "upper_mark_eV": -2.3}, "F 2p": {"electrons_per_atom": 5.7, "centre_eV": -2.69, "lower_mark_eV": -4.2, "upper_mark_eV": -1.8}}, "shares_within_0.3_eV_of_the_valence_band_top_percent": {"F 2p": 60, "Pb 6s": 35, "Pb 6p": 2, "the rest": 3}, "shares_within_0.3_eV_of_the_conduction_band_bottom_percent": {"Pb 6p": 78, "F 2p": 5, "the rest": 17}, "shares_of_the_highest_filled_state_percent": {"F 2p": 58, "Pb 6s": 36, "Pb 6p": 4, "the rest": 2}, "shares_of_the_lowest_empty_state_percent": {"Pb 6p": 80, "F 2p": 4, "the rest": 15}}, "structure": {"cell": {"a": 6.476, "c": 7.934}, "sites": [["Cs", "1a", 0, 0, 0], ["Cs", "2d", "1/3", "2/3", 0.3345], ["Pb", "2d", "1/3", "2/3", 0.8095], ["Mg", "1b", 0, 0, 0.5], ["F", "3e", 0.5, 0, 0], ["F", "6i", 0.1467, 0.8533, 0.6467]], "relaxed_in": "r²SCAN", "starting_structure": "a calculated one from the Alexandria database"}, "ground_state": {"method": "r²SCAN", "program": "our DFT code", "energy_above_hull_meV_per_atom": 3, "magnetic_order": "none"}, "notes_on_the_results": {"notes": ["The highest energy at which Cs 5p holds most of the states is −6.01 eV, with no empty range between that and the next filled states."]}, "run_times": {"this_property": ["Our DFT code, r²SCAN single point with density of states (15 atoms, 100 k-points, 700-point k-mesh for the density of states): 8 s on 16 vCPUs (AMD EPYC)."]}}